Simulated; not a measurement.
{"film": "amorphous In–Ga–Zn oxide (In:Ga:Zn = 2:2:1)", "defect": "one added H", "method": "Plane-wave PAW DFT in VASP 6.6.1, with the potentials In_d, Ga_d_GW, Zn, O and H, at 450 eV, in a periodic amorphous cell of about 72 metal atoms, made self-consistent at the one k-point (¼, ¼, ¼). Each run begins with a rough one in PBEsol, which in a charged cell gives a BRMIX warning, as it starts from neutral atoms. Every run is a single point at a structure that r²SCAN relaxed in our DFT code, in a cell that a learned potential had quenched. A defect's structure is a minimum from a search about one site. It needn't be the lowest there, nor its charge the stable one. The cell has one defect for about 100 O, and a uniform background cancels any charge. Its O are matched to the perfect film's by the least movement, which also names any vacant site, and a distance from the defect is from the nearest of that site and its H. The O K edge is the absorption of X-rays by one O's 1s electron, in the dipole approximation, as the mean of three polarisations. The cell is made self-consistent, without spin, with a whole 1s electron or half of one taken from that O and from the cell, in the meta-GGA r²SCAN or LAK. With that density held, the empty levels are found at four special k-points. A line's energy is its level, plus the cost in total energy of the whole hole in the same functional, plus one constant for each method, which puts crystalline ZnO's highest peak at 537.6 eV, the median of seven published spectra, which span 1.1 eV. Lines are Gaussians, 1 eV wide at half height, and there are no vibrations or excitations of a second electron. Everything is for 528 to 548 eV. The edge is where the cross-section first reaches 0.25 Mb, the mean energy is weighted by it, and a peak is a maximum that stands out by 3% of the highest. An initial-state shift is the depth of r²SCAN's 1s level with no hole, less the mean in the perfect cell. For that, the levels of the half of the atoms that lie furthest from the defect are aligned with the perfect cell's. The O is the hydroxyl's, or at a vacancy the one within 4 Å whose level the vacancy changes most, up or down. It's compared with the O at the same site of the perfect film. A film's spectrum would be the mean over all its O. The initial-state shifts aren't corrected for the charged defect's periodic images or background. In, Ga and Zn count as bonded to O within 2.65, 2.35 and 2.5 Å, and to H within 2.45, 2.2 and 2.25, and H to O within 1.3.", "film's_making": "The film is modelled by 8 cubic, periodic and stoichiometric cells of 168 atoms, with no surface and no hydrogen of their own. A learned potential cooled each from a melt, at 10 K/ps from 1,900 to 700 K, at no pressure. r²SCAN relaxed the cells to zero pressure, though a cube keeps a shear stress of about 1 GPa, and aged them: it put a vacancy (neutral, and +2) or a proton at each O, or a hydride beside each metal atom, relaxed, undid that and relaxed again, and kept any form that was over 0.04 eV lower with no O–O or metal–metal bond. A wider search can still find lower ones. A sputtered or ALD film isn't made so, and its structure may differ.", "known_errors": "At three sites in r²SCAN with a whole hole, a 3×3×3 mesh in place of the four k-points changed the cross-section by 1% on average, and moved the edge and peaks by at most 0.1 eV, though a faint peak can come or go. No larger cell was tried, and no second code has repeated a spectrum.", "lab_check": "Six measured peaks of crystalline β-Ga₂O₃, In₂O₃ and Mg(OH)₂ were compared with our nearest ones. On the scale that we had fixed beforehand, from the highest peaks of ZnO and MgO, r²SCAN's with a whole hole were 1.0 eV off on average, or 30% of the peaks' spacing, which misses our bar of 15%. That matched different peaks of MgO, so after seeing the spectra we set the scale here on ZnO alone. On it the miss is 0.5 eV (15%) with a whole hole in either functional, which is no fresh test. Half a hole does as well on the oxides, but gives no separate first peak in the hydroxide. The heights weren't checked, and we found no measured spectrum of a film like these or of a defect.", "series": "O K edges: added H atoms in amorphous In–Ga–Zn oxide (In:Ga:Zn = 2:2:1)", "cell": {"name": "cell 3, site 73", "atoms_with_no_defect": "In28 Ga28 Zn14 O98", "side_Å": 12.84, "film's_density_g/cm³": 5.88}, "charge": "+1", "hydrogen_is": "a hydroxyl", "atoms_within_4_Å_of_the_defect_or_described_below,_by_their_numbers_in_this_cell,_xyz_in_Å": "H 168: 0.00 0.00 0.00; O 136: -0.32 -0.68 -0.64; O 132: -0.72 1.14 1.04; In 23: -2.22 -0.32 0.49; Ga 41: -0.69 2.50 -0.22; In 24: 1.06 -2.35 -0.50; O 129: 1.00 -1.80 1.68; In 4: 0.27 0.06 -2.72; O 106: -0.68 1.87 -1.96; Ga 49: 2.43 -0.51 1.54; O 73: 2.87 -1.37 -0.12; O 89: 2.17 1.39 -2.00; O 97: 1.40 -1.71 -2.53; O 114: 1.67 0.66 2.94; In 21: -0.41 1.19 3.26; O 163: 3.22 1.07 0.84; O 133: -2.24 -2.33 1.37; O 101: -3.35 1.43 -0.35; O 159: 0.83 3.58 -0.10; O 121: -1.36 -1.19 -3.25; O 126: -0.59 -3.61 -0.82; In 22: 2.74 2.70 -0.48; O 130: -3.59 -1.12 -1.07", "O": "atom 136", "is": "a hydroxyl's O", "neighbours_(and_how_many_O_each_metal_has)": "In at 2.17 Å (6 O), In at 2.24 Å (6 O), In at 2.28 Å (6 O); H at 0.988 Å", "from_the_defect_Å": 0.99, "in_the_perfect_film": "In at 2.11 Å (6 O), In at 2.16 Å (6 O), In at 2.27 Å (6 O), In at 2.39 Å (6 O)", "moved_from_there_Å": 0.85, "initial-state_shift_in_r²SCAN_eV": 0.56, "of_which_the_change_from_the_perfect_film_eV": 0.8, "absorption_in_the_perfect_film": {"cross-section_in_Mb_at_every_0.5_eV_from_528_eV": {"r²SCAN, whole hole": "0.00 0.00 0.00 0.00 0.00 0.02 0.10 0.32 0.73 1.08 1.06 0.74 0.51 0.46 0.52 0.60 0.64 0.64 0.67 0.72 0.82 0.85 0.72 0.58 0.55 0.53 0.49 0.48 0.45 0.38 0.32 0.34 0.36 0.34 0.32 0.31 0.31 0.35 0.39 0.38 0.37", "r²SCAN, half a hole": "0.00 0.00 0.00 0.00 0.02 0.07 0.17 0.39 0.77 1.11 1.08 0.79 0.61 0.59 0.63 0.68 0.71 0.71 0.73 0.88 0.97 0.93 0.84 0.78 0.74 0.67 0.66 0.65 0.55 0.43 0.41 0.44 0.42 0.38 0.35 0.35 0.38 0.43 0.43 0.40 0.42", "LAK, whole hole": "0.00 0.00 0.00 0.00 0.01 0.03 0.12 0.36 0.75 1.06 1.01 0.71 0.52 0.47 0.52 0.60 0.60 0.60 0.62 0.68 0.78 0.81 0.68 0.55 0.53 0.52 0.48 0.47 0.45 0.38 0.32 0.34 0.36 0.34 0.32 0.30 0.31 0.35 0.38 0.37 0.36"}, "peaks_in_eV_(and_Mb)": {"r²SCAN, whole hole": "532.7 (1.13), 538.3 (0.85), 544.0 (0.36)", "r²SCAN, half a hole": "532.7 (1.16), 538.1 (0.97), 543.5 (0.44)", "LAK, whole hole": "532.7 (1.09), 538.3 (0.81), 543.9 (0.36)"}, "edge_eV": {"r²SCAN, whole hole": 531.38, "r²SCAN, half a hole": 531.23, "LAK, whole hole": 531.32}, "mean_energy_eV": {"r²SCAN, whole hole": 538.34, "r²SCAN, half a hole": 538.43, "LAK, whole hole": 538.32}}, "absorption_with_the_defect": {"cross-section_in_Mb_at_every_0.5_eV_from_528_eV": {"r²SCAN, whole hole": "0.00 0.00 0.00 0.00 0.00 0.00 0.00 0.00 0.02 0.06 0.15 0.37 0.65 0.83 0.95 0.90 0.67 0.56 0.59 0.71 0.84 0.99 1.22 1.40 1.30 1.01 0.74 0.66 0.67 0.58 0.44 0.38 0.37 0.36 0.32 0.28 0.28 0.27 0.25 0.24 0.25", "r²SCAN, half a hole": "0.00 0.00 0.00 0.00 0.00 0.00 0.00 0.01 0.03 0.08 0.18 0.37 0.57 0.65 0.70 0.71 0.63 0.55 0.57 0.68 0.78 0.80 0.92 1.16 1.38 1.35 1.13 1.14 1.19 0.97 0.72 0.58 0.53 0.47 0.42 0.39 0.36 0.32 0.29 0.27 0.30", "LAK, whole hole": "0.00 0.00 0.00 0.00 0.00 0.00 0.00 0.00 0.01 0.05 0.13 0.34 0.63 0.85 1.00 0.94 0.67 0.53 0.57 0.67 0.78 0.95 1.18 1.33 1.23 1.01 0.76 0.64 0.65 0.60 0.46 0.39 0.37 0.36 0.32 0.27 0.27 0.27 0.25 0.24 0.24"}, "peaks_in_eV_(and_Mb)": {"r²SCAN, whole hole": "535.1 (0.96), 539.6 (1.40)", "r²SCAN, half a hole": "535.3 (0.72), 540.2 (1.40), 541.9 (1.20)", "LAK, whole hole": "535.1 (1.01), 539.5 (1.33)"}, "edge_eV": {"r²SCAN, whole hole": 533.27, "r²SCAN, half a hole": 533.2, "LAK, whole hole": 533.33}, "mean_energy_eV": {"r²SCAN, whole hole": 539.34, "r²SCAN, half a hole": 540.0, "LAK, whole hole": 539.36}}, "change_from_the_perfect_film_eV": {"edge": {"r²SCAN, whole hole": 1.89, "r²SCAN, half a hole": 1.97, "LAK, whole hole": 2.01}, "mean energy": {"r²SCAN, whole hole": 1.01, "r²SCAN, half a hole": 1.57, "LAK, whole hole": 1.03}}, "run_times": ["r²SCAN ground state, with core levels and field gradients, in VASP, 2 runs (168 to 169 atoms): 775 to 794 s each on 16 vCPUs (AMD EPYC).", "r²SCAN single point with a core hole, and its absorption at that density, in VASP, 2 runs (168 to 169 atoms): 1,966 to 2,427 s each on 16 vCPUs (Intel Xeon).", "r²SCAN single point with half a core hole, and its absorption at that density, in VASP, 2 runs (168 to 169 atoms): 1,361 to 3,870 s each on 16 vCPUs (Intel Xeon).", "LAK single point with a core hole, and its absorption at that density, in VASP, 2 runs (168 to 169 atoms): 2,223 to 2,656 s each on 16 vCPUs (AMD EPYC).", "LAK ground state, with core levels and field gradients, in VASP, 2 runs (168 to 169 atoms): 565 to 902 s each on 16 vCPUs (AMD EPYC, Intel Xeon)."]}